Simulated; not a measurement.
{"formula": "Ti4InSnN2", "space_group": "P-6m2", "property": "plasma frequency and Fermi velocity", "method": {"name": "r²SCAN", "program": "The DFT code and BoltzTraP2 26.3.1", "known_error": "In our tests on 28 metals, its plasma frequencies missed the measured ones by 13% in the median and were mostly too high, most of all in the magnets Fe and FeSn, at 1.7 and 2.6 times the measured."}, "notes": ["BoltzTraP2 interpolated the bands from 364 irreducible k-points. The sums over the Fermi surface are at 300 K, without spin–orbit coupling. The plasma frequency is Drude's, unscreened. All electrons are taken to have one mean free path λ, which isn't calculated. Correlations that make electrons heavier are left out."], "values": {"plasma_frequency_eV": 3.72, "rms_fermi_velocity_1e5_m_per_s": 3.63, "resistivity_times_mean_free_path_1e-16_ohm_m2": 15.7, "lowest_plasma_frequency_eV": 2.32, "highest_plasma_frequency_eV": 4.25, "resistivity_times_mean_free_path_along_best_axis_1e-16_ohm_m2": 12.7, "resistivity_times_mean_free_path_along_worst_axis_1e-16_ohm_m2": 29.2}, "structure": {"cell": {"a": 3.085, "c": 13.88}, "sites": [["Ti", "2g", 0, 0, 0.3335], ["Ti", "2h", "1/3", "2/3", 0.1722], ["In", "1a", 0, 0, 0], ["Sn", "1d", "1/3", "2/3", 0.5], ["N", "2i", "2/3", "1/3", 0.251]], "relaxed_in": "r²SCAN", "starting_structure": "a calculated one from the Open Quantum Materials Database"}, "ground_state": {"method": "r²SCAN", "program": "dft", "energy_above_hull_meV_per_atom": 9, "magnetic_order": "none"}, "notes_on_the_results": {"notes": ["The plasma frequency is 4.25 eV in the ab plane and 2.32 along c, with a root mean square of 3.72. On their own k-mesh, these sums have 0.57 states per eV and atom at the Fermi level.", "The resistivity times λ is 12.7 × 10⁻¹⁶ Ω m² in the ab plane and 29.2 along c, with a harmonic mean of 15.7."]}, "run_times": {"this_property": ["r²SCAN single point with band energies, 2 runs (8 atoms, 507 k-points): 19 s (bands at 81 k-points) and 31 s (bands at 144 k-points) on 4 vCPUs (AMD EPYC).", "r²SCAN single point with band energies, 3 runs (8 atoms, 507 k-points): from 10 s (bands at 364 k-points) to 17 s (bands at 320 k-points) on 16 vCPUs (AMD EPYC), summing to 38 s.", "BoltzTraP2, band interpolation and Boltzmann transport, 3 runs (8 atoms, 8 bands): from 6 s (81 irreducible k-points) to 6 s (364 irreducible k-points) on 4 vCPUs (AMD EPYC), summing to 18 s.", "Together these used 15 vCPU-minutes."]}}